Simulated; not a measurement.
{"formula": "PtS", "space_group": "P4_2/mmc", "property": "relaxed structure and ground state", "method": {"name": "r²SCAN", "program": "VASP 6.6.1", "in_general": "The crystal is relaxed with density functional theory in VASP, a plane-wave PAW code, using r²SCAN, a meta-GGA functional, with spin. DFT starts from a learned potential's guess (PET-MAD or PET-OMat) where that lies near the starting structure, and from the starting structure too where the guess goes far. A few collinear magnetic orders are tried wherever a moment survives, and the relaxation keeps the starting symmetry unless such an order lowers it. All this is at 0 K, for perfectly ordered crystals, without zero-point energy, spin–orbit coupling, a Hubbard U or long-range dispersion forces. VASP gives the energies, forces and stresses, and our own optimiser moves the atoms and the cell, with the stress corrected for the finite cutoff."}, "structure": {"cell": {"a": 3.495, "c": 6.112}, "sites": [["Pt", "2c", 0, 0.5, 0], ["S", "2e", 0, 0, 0.25]], "relaxed_in": "r²SCAN", "starting_structure": "a measured one from the Crystallography Open Database", "before_relaxation": {"space_group": "P4_2/mmc", "cell": {"a": 3.47, "c": 6.1}, "sites": [["Pt", "2c", 0, 0.5, 0], ["S", "2e", 0, 0, 0.25]]}}, "values": {"volume_Å3_per_atom": 18.66, "density_g_per_cm3": 10.11, "formation_energy_eV_per_atom": -0.55, "cohesive_energy_eV_per_atom": 4.84, "band_gap_eV": 0.78, "least_direct_gap_eV": 0.78, "magnetic_order": "none"}, "measured": ["Measured at an unlisted temperature: a = 3.470 Å and c = 6.100 Å (Bannister, Mineralogical Magazine and Journal of the Mineralogical Society, 1932; COD 1011334). Cells that old were often given in kX units, and so may be 0.2% too short. The relaxed volume is 1.6% larger."], "notes_on_the_results": {"notes": ["Relaxed PtS: space group P4_2/mmc, 4 atoms in the primitive cell, 18.66 Å³ per atom, 10.11 g/cm³", "Neighbours: Pt has 4 S at 2.32 Å [PtS₄ square, angles 82 to 98°]. S has 4 Pt at 2.32 Å. The shortest Pt–Pt distance is 3.49 Å.", "Formation energy: −0.550 eV per atom, from fcc Pt (space group Fm-3m) and orthorhombic S₈ (space group Fddd).", "Cohesive energy: 4.84 eV per atom, from free atoms. The elements' own are Pt 5.65, S 2.93. These all leave out spin–orbit coupling, which usually lowers a free atom's energy more than a bound one's, and so would probably lower the crystal's cohesive energy by up to about 0.28 eV per atom.", "Magnetism: no moments survive from a start with parallel spins.", "Band gap (r²SCAN): 0.78 eV, direct, at M."]}, "run_times": {"this_calculation": ["VASP, r²SCAN single point, 3 runs (4 atoms): from 39 s (64 k-points, spin-polarised, light settings) to 48 s (288 k-points) on 4 vCPUs (AMD EPYC), summing to 2.2 min.", "The learned potential PET-OMat, finite-difference Hessian to precondition DFT's relaxation, 2 runs (4 atoms): 8 to 10 s each on 4 vCPUs (AMD EPYC).", "VASP, r²SCAN relaxation, 2 runs (4 atoms, 2 steps): 75 s (128 k-points) and 97 s (294 k-points) on 4 vCPUs (AMD EPYC).", "VASP, r²SCAN single point with band energies (4 atoms, 294 k-points, bands at 178 k-points): 2.0 min on 4 vCPUs (AMD EPYC).", "Together these used 29 vCPU-minutes."]}}